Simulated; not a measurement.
{"formula": "CsRb2CrF6", "space_group": "P-1", "property": "relaxed structure and formation energy", "method": {"name": "r²SCAN+U (U = 1 eV on Cr)", "program": "dft", "known_error": "On oxides and halides with a U in our tests, it missed measured formation enthalpies by 0.03 eV per atom and volumes by 1% on average. Its competing phases and elements may have used any of our builds. Put on one zero, their energies agreed within 0.13 meV per atom in nine of ten, but about one magnetic run in fifty ended in another state."}, "notes": ["A learned potential took the relaxation's first steps, and DFT finished it. No distortion of lower symmetry was looked for, except any that an order of spins or orbitals brings, so the crystal may be unstable against one.", "The hull is built from a list of measured and predicted phases of these elements, in the same method. Most of those were relaxed by a learned potential and then loosely by DFT, which in a few left the potential's cell as it was.", "The energies of the metals with a U, and of O₂, F₂ and Cl₂, each have a shift that is fitted to measured formation enthalpies.", "In our tests on fluorides of Cr and Co, the method favoured the metal's higher valence by about 0.2 eV per metal atom, which bears on the energy above the hull.", "A label such as F1 counts that element's sites, in the structure's order.", "The formation energy is relative to bcc Cs, bcc Rb, Cr's fitted energy and F₂'s fitted energy.", "Our list of phases has no other structure of this formula, so none was compared.", "In our tests on five chlorides and bromides, the gap in r²SCAN with a U was up to 1.5 eV too narrow. We have tested no fluoride, whose gap may be several eV too narrow.", "r²SCAN+U can choose the wrong magnetic order, or give one to a crystal that really has none."], "caution": "Some of these results are doubtful; see the notes after them.", "structure": {"cell": {"a": 6.204, "b": 6.449, "c": 6.498, "alpha": 63.48, "beta": 62.9, "gamma": 62.19}, "sites": [["Cs", "1a", 0, 0, 0], ["Rb", "2i", 0.2467, 0.2593, 0.2716], ["Cr", "1h", 0.5, 0.5, 0.5], ["F", "2i", 0.2257, 0.366, 0.6572], ["F", "2i", 0.2696, 0.7893, 0.6016], ["F", "2i", 0.4121, 0.6505, 0.2052]], "relaxed_in": "r²SCAN+U (U = 1 eV on Cr)", "before_relaxation": {"source": "a calculated one from the Alexandria database", "space_group": "P-1", "cell": {"a": 6.362, "b": 6.561, "c": 6.583, "alpha": 63.01, "beta": 62.66, "gamma": 62.53}, "sites": [["Cs", "1a", 0, 0, 0], ["Rb", "2i", 0.2501, 0.2623, 0.2717], ["Cr", "1h", 0.5, 0.5, 0.5], ["F", "2i", 0.2169, 0.3753, 0.6623], ["F", "2i", 0.2857, 0.7897, 0.6031], ["F", "2i", 0.4089, 0.6602, 0.204]]}}, "values": {"formation_energy_eV_per_atom": -3.079, "energy_above_hull_meV_per_atom": 36, "band_gap_eV": 4.2, "gap_is_direct": false, "least_direct_gap_eV": 4.23, "density_g_per_cm3": 3.99, "volume_Å3_per_atom": 19.55, "magnetic_order": "ferromagnetic", "kind_of_order_is_decided_in_this_method": false, "net_moment_μB_per_formula_unit": 3.0, "dimensions_of_bonding": 3, "is_polar": false, "nearest_neighbours_Å": {"Cr–F": 1.92, "Rb–F": 2.79, "Cs–F": 2.84}, "neighbours": {"Cs": "6 F (2 at 2.84, 2 at 2.90 and 2 at 2.91 Å) [CsF₆ octahedron, angles 80 to 100°]", "Rb": "7 F at 2.79 to 3.31 Å [3 more F at 3.74 to 3.82 Å]", "Cr": "6 F (2 at 1.92 and 4 at 1.93 Å) [CrF₆ octahedron]", "F1": "1 Cr at 1.92 Å, 2 Rb at 2.79 and 2.82 Å and 1 Cs at 2.84 Å", "F2": "1 Cr at 1.93 Å, 3 Rb (1 at 2.81, 1 at 3.06 and 1 at 3.31 Å) and 1 Cs at 2.90 Å", "F3": "1 Cr at 1.93 Å, 2 Rb at 2.83 and 2.94 Å and 1 Cs at 2.91 Å"}, "shortest_distances_of_other_pairs_Å": {"Rb–Cr": 3.68, "Cs–Rb": 3.95}, "lowest_mixture_of_other_formulas": [{"formula": "Rb3CrF6", "space_group": "P2_1/c", "share_of_atoms": 0.5, "formation_energy_eV_per_atom": -3.101, "structure_is_by_analogy": true}, {"formula": "Cs2RbCrF6", "space_group": "Fm-3m", "share_of_atoms": 0.5, "formation_energy_eV_per_atom": -3.13, "structure_is_from": "OQMD"}], "energy_above_that_mixture_meV_per_atom": 36}, "notes_on_the_results": {"notes": ["The lowest orders that were compared lie within 1 meV per magnetic atom of each other, so in this method the crystal would order only below about 10 K, if at all, unless other pairs of spins couple more strongly.", "The magnetic order is undecided, since the lowest states are too close to rank with confidence.", "The gap depends on the order: in r²SCAN+U and on the same k-points, another state, with opposed spins and no net moment, has a gap that is 0.09 eV wider.", "Occupations of the d shells' natural orbitals, out of 1 for each spin, with U = 1 eV on Cr: Cr, majority 0.98, 0.97 × 2, 0.24 × 2 and minority 0.20 × 2, 0.09 × 3.", "The band gap is indirect, from the zone-boundary point k = (0.5, 0.5, 0.5) to the zone-boundary point k = (0.5, 0.5, 0). Both edges of the gap belong to the majority spin. The least direct gap within one spin lies at the zone-boundary point k = (0.5, 0.5, 0). Here k is in the reciprocal axes of the conventional cell."]}, "run_times": {"relaxation_and_ground_state": ["The learned potential PET-OMat, first guess at the structure, which DFT may not use (10 atoms): 7 s on 4 vCPUs (AMD EPYC).", "r²SCAN+U single point, 6 runs (10 atoms): from 13 s (48 k-points, spin-polarised, light settings) to 24 s (48 k-points, spin-polarised) on 4 vCPUs (Intel Xeon), summing to 1.8 min.", "r²SCAN+U single point, 9 runs (spin-polarised): from 4 s (20 atoms, 24 k-points, light settings) to 31 s (10 atoms, 6×6×6 k-mesh) on 16 vCPUs, summing to 1.7 min.", "r²SCAN+U relaxation (10 atoms, 48 k-points, spin-polarised, 8 steps): 22 s on 16 vCPUs (Intel Xeon).", "r²SCAN+U single point with band energies, 2 runs (10 atoms, 6×6×6 k-mesh, spin-polarised): 12 s (bands at 196 k-points) and 25 s (bands at 67 k-points) on 16 vCPUs.", "Together these used 50 vCPU-minutes."]}}